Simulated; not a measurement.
{"formula": "CeAcN2I", "space_group": "P2_1/m", "property": "band gap", "method": {"name": "HSE06, without phonons or spin–orbit coupling, but for the values that name the coupling", "program": "dft", "known_error": "In our three tests on gaps that end in an empty f level, HSE06 without spin–orbit coupling lay 0 to 1.1 eV above the measured optical gap."}, "notes": ["HSE06's band edges were sought on its k-mesh, at points where the ground state's bands lie at or near their edges, and where its own levels pointed to a narrower gap. So a place that symmetry doesn't fix is usually taken from those bands, and is only rough.", "The change that spin–orbit coupling makes to the gap is from HSE06 made self-consistent with it.", "Coordinates of k are in the reciprocal axes of the conventional cell."], "structure": {"cell": {"a": 7.55, "b": 4.295, "c": 8.307, "beta": 106.72}, "sites": [["Ce", "2e", 0.1305, 0.25, 0.4072], ["Ac", "2e", 0.169, 0.25, 0.9221], ["N", "2e", 0.9874, 0.25, 0.6075], ["N", "2e", 0.9971, 0.25, 0.1406], ["I", "2e", 0.5438, 0.25, 0.7401]], "relaxed_in": "r²SCAN+rVV10", "starting_structure": "a calculated one from the Alexandria database"}, "values": {"band_gap_eV": 2.6, "gap_type": "indirect", "valence_top_at": "near k = (0.02, 0.33, −0.49)", "conduction_bottom_at": "zone-boundary point k = (0.5, 0.5, 0)", "least_direct_gap_eV": 2.76, "least_direct_gap_at": "near k = (0.36, 0.34, 0.31)", "band_gap_with_spin_orbit_eV": 2.57, "least_direct_gap_with_spin_orbit_eV": 2.7}, "ground_state": {"method": "r²SCAN+rVV10", "program": "dft", "energy_above_hull_meV_per_atom": 0, "band_gap_eV": 1.48, "band_gap_with_spin_orbit_eV": 1.4, "magnetic_order": "none"}, "run_times": {"this_property": ["HSE06 single point with band energies (10 atoms, 72 k-points, bands at 7 k-points): 5.0 min on 32 vCPUs (Intel Xeon).", "HSE06 single point with band energies (10 atoms, 18 k-points, bands at 3 k-points): 99 s on 16 vCPUs (Intel Xeon).", "HSE06+SOC single point with band energies (10 atoms, 18 k-points, bands at 3 k-points): 9.1 min on 32 vCPUs (Intel Xeon).", "Together these used 8.0 vCPU-hours."]}}